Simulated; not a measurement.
{"formula": "MoO2(TeO3)", "space_group": "P2_1/c", "property": "effective masses", "method": {"name": "r²SCAN+rVV10 without spin–orbit coupling or phonons, as the bare bands' conductivity masses, averaged over each edge's carriers at 300 K", "program": "The DFT code and BoltzTraP2 26.3.1", "known_error": "In our tests against HSE06 with spin–orbit coupling, r²SCAN's mean masses were 8% off for the electrons of 12 semiconductors and 13% off for the holes of nine, which were mostly too light."}, "notes": ["A carrier's mass is the harmonic mean over directions.", "The distance to the next band is the least at one k-point, among the states within 0.1 eV of the edge.", "Spin–orbit coupling on its heavy atoms can change the masses markedly.", "Coordinates of k are in the reciprocal axes of the conventional cell.", "The remaining notes are on the crystal's structure and ground state.", "In a wide-gap oxide of Ti, V, Nb, Ta, Mo or W, the gap in r²SCAN+rVV10 is typically 0 to 15% below the measured edge of absorption, by our tests."], "caution": "Some of these results are doubtful; see the notes after them.", "structure": {"cell": {"a": 4.706, "b": 13.691, "c": 5.848, "beta": 92.78}, "sites": [["Mo", "4e", 0.0199, 0.1091, 0.1648], ["Te", "4e", 0.4867, 0.0978, 0.6967], ["O", "4e", 0.1421, 0.6327, 0.0816], ["O", "4e", 0.2062, 0.0362, 0.8786], ["O", "4e", 0.2406, 0.2062, 0.1406], ["O", "4e", 0.2683, 0.645, 0.5559], ["O", "4e", 0.3115, 0.0225, 0.3343]], "relaxed_in": "r²SCAN+rVV10", "starting_structure": "a calculated one from the Open Quantum Materials Database"}, "values": {"electron_mass_mₑ": 3.0, "electron_masses_by_direction_mₑ": {"along [101]": 1.7, "at 11° from [10−1]": 3.1, "along b": 9.1}, "electron_mass_within_layers_mₑ": 2.2, "electron_density_of_states_mass_mₑ": 6.3, "effective_density_of_conduction_states_at_300_K_per_cm3": 3.9e+20, "conduction_bottom_at": "near k = (0.12, 0, 0)", "distance_to_the_next_conduction_band_eV": 0.0, "hole_mass_mₑ": 2.1, "hole_masses_by_direction_mₑ": {"along b": 1.5, "at 24° from [101]": 2.0, "at 11° from [10−1]": 3.5}, "hole_mass_within_layers_mₑ": 2.5, "hole_density_of_states_mass_mₑ": 3.1, "effective_density_of_valence_states_at_300_K_per_cm3": 1.4e+20, "valence_top_at": "near k = (0.08, 0, −0.19)", "distance_to_the_next_valence_band_eV": 0.05}, "ground_state": {"method": "r²SCAN+rVV10", "program": "dft", "energy_above_hull_meV_per_atom": 16, "magnetic_order": "none"}, "notes_on_the_results": {"notes": ["HSE06 puts the conduction bottom at zone-boundary point k = (0, 0, 0.5), so the electrons' masses may differ from these.", "HSE06 puts the valence top at Γ, so the holes' masses may differ from these."]}, "run_times": {"this_property": ["r²SCAN+rVV10 single point with band energies, 6 runs (28 atoms, 24 k-points): from 13 s (bands at 54 k-points) to 36 s (bands at 320 k-points) on 16 vCPUs (AMD EPYC), summing to 2.5 min.", "r²SCAN+rVV10 single point with band energies (28 atoms, 24 k-points, bands at 2 k-points): 16 s on 4 vCPUs (AMD EPYC).", "BoltzTraP2, band interpolation and Boltzmann transport (28 atoms, 11 bands, 634 irreducible k-points): 30 s on 4 vCPUs (AMD EPYC).", "Together these used 43 vCPU-minutes."]}}